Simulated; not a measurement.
{"formula": "BaAg3Al2", "space_group": "Cmcm", "property": "surface energy and work function", "of": {"face": "(0 0 1)", "termination": "half a plane of Al, with BaAg3 at 1.38 Å beneath it as cut"}, "method": {"name": "r²SCAN on a slab", "program": "dft", "known_error": "In our r²SCAN tests, work functions were 0.2 eV too low on average and up to 0.7 (37 faces of 16 crystals), and five elements' mean surface energies within 21% of measurement; compounds' are untested."}, "notes": ["The surface stress is rough: in our test on one face of a metal, it went from 0.8 to 1.9 N/m with the mesh and the thickness.", "The cut leaves half of one plane on each side, and a face that ends in a whole plane can have very different values.", "The cut breaks 12.3 Ag–Al (2.64 to 2.77 Å), 12.3 Ba–Ag (3.57 to 3.59 Å), 6.2 Ag–Ag (2.98 to 3.00 Å), 4.1 Al–Al (2.76 Å), 4.1 Ba–Al (3.88 Å) and 2.1 Ba–Ba (4.12 Å) bonds per nm², for the two new faces together.", "The slab is bare and stoichiometric. A learned potential (PET-OMat) chose its cut and starting positions, from which r²SCAN relaxed it. A reconstruction may have been missed, and no other thickness was tried."], "values": {"surface_energy_J_per_m2": 0.97, "work_function_eV": 3.5, "tensile_surface_stress_averaged_over_directions_N_per_m": 0.3, "outer_atoms_move_out_from_slab_middle_A": {"Al": -0.22}}, "structure": {"cell": {"a": 11.107, "b": 8.773, "c": 5.514}, "sites": [["Ba", "4c", 0, 0.1745, 0.25], ["Ag", "4c", 0, 0.5642, 0.25], ["Ag", "8g", 0.1999, 0.7732, 0.25], ["Al", "8e", 0.2958, 0, 0]], "relaxed_in": "r²SCAN", "starting_structure": "a calculated one from the Open Quantum Materials Database", "slab": {"atoms": 48, "thickness_A": 11.0, "surface_cell": {"a": 7.08, "b": 14.15, "gamma": 76.6}}}, "ground_state": {"method": "r²SCAN", "program": "dft", "energy_above_hull_meV_per_atom": 0, "magnetic_order": "none"}, "notes_on_the_results": {"notes": ["Another cut of this face gives 0.99 J/m², as the mean of its two sides."]}, "run_times": {"this_property": ["The learned potential PET-OMat, first guess at the structure, which DFT may not use (12 atoms): 12 s on 4 vCPUs (AMD EPYC).", "The learned potential PET-OMat, screening and relaxations of candidate slabs, 3 runs (at most 112 atoms): from 38 s (1 face) to 7.2 min (14 faces) on 16 vCPUs (AMD EPYC), summing to 8.6 min.", "r²SCAN relaxation in a fixed cell, 6 runs (cell with vacuum): from 28 s (24 atoms, 42 k-points, 4 steps) to 2.2 min (48 atoms, 18 k-points, 4 steps) on 16 vCPUs, summing to 6.6 min.", "r²SCAN single point, 11 runs: from 20 s (12 atoms, 768 k-points) to 86 s (48 atoms, 32 k-points, cell with vacuum) on 16 vCPUs, summing to 10 min.", "Together these used 6.7 vCPU-hours.", "These runs were for 6 cuts of its faces together."]}}